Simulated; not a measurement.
{"property": "capture of carriers at a defect's level", "host": "Hf₀.₅Zr₀.₅O₂ in hafnia's polar orthorhombic form, with Hf and Zr in alternate (001) planes", "formula": "HfZrO4", "space_group": "Pc", "defect": "a vacancy of O next to a vacancy of Zr", "symbol": "v_O–v_Zr", "level": "(+2/+1)", "lies_on": "site 3 of O's 4 kinds (2 Hf and 2 Zr at a mean 2.19 Å in the crystal)", "method": "Every value is calculated by DFT, and not measured, in our plane-wave PAW DFT code. Each is under its method's name: the screened hybrid HSE06; DD-r²SCAN, which is r²SCAN with a share of 1/ε∞ = 0.205 of unscreened exact exchange; the middle-range hybrid HISS; or plain r²SCAN, whose gap is too narrow. The cell has 144 sites, on r²SCAN's lattice, with one mean-value k-point and smooth cutoffs centred on 510 eV (HSE06 and HISS) and 540 eV (DD-r²SCAN and r²SCAN). Each charge's start came from a search of many sites, shapes and spins in r²SCAN and HSE06, on an earlier build. HSE06 relaxed those starts. To find two states that a downhill path joins, one charge's structure is then given the other charge and relaxed. Each method relaxed both states at those spins, and followed each along the line through the minima, with closed shells kept unpolarised. Lower electronic states were searched for at both minima's structures, and not at the other points. The points take a looser SCF tolerance than the default, which moved a test's energy by under 0.2 meV. Where the carrier leaves its orbital on the defect, the difference of the two curves is extended as a straight line. Levels have Kumagai and Oba's correction (Phys. Rev. B 89, 195205), and count from that method's own band edges. The ions beyond the cell are added, as a second vibration that a point charge displaces, to the relaxation energies, Huang–Rhys factors, light, barriers and cross-sections. Cross-sections follow Alkauskas, Yan and Van de Walle (Phys. Rev. B 90, 075202), on each method's anharmonic curves. All take HSE06's electron–phonon coupling with the bands within 26 meV of the edge, uncorrected for the cell's charge, and a point charge's Sommerfeld factor at HSE06's harmonic mean mass. That analysis is by our own code. There is no spin–orbit coupling, dispersion term, vibrational entropy or narrowing of the gap by vibrations.", "lab_check": {"result": "This kind missed most of the marks that were set before it was compared with measurements. Only its levels passed. The figures are HSE06's, mostly for Si, Ge and GaN, and no gate oxide or silicon nitride was checked.", "levels": "Passed in HSE06 and DD-r²SCAN, and missed in the other two. 55 of 57 were found, and missed by 0.13 eV on average (10% of the gap), and by up to 0.67. DD-r²SCAN's missed by 0.13, HISS's by 0.18 and r²SCAN's by 0.28. Differences within a host missed by 0.14 eV, which is 90% of their mean size, though those over 0.2 eV had the right sign in 93% of pairs. The only three in oxides (Ga₂O₃ and ZnO) were all about 0.4 eV too shallow (34 to 71% of their depth). HSE06's gaps of GaN and AlN are 8% too narrow, and the other hybrids' 5 to 16% too wide. Oxides' gaps may be further off.", "relaxation_energies": "Missed. 20 were too large by 0.17 eV on average (53% of the measured mean), as an offset and not a factor, and the other hybrids' were larger still. In GaN about 0.07 eV of that comes from how the measured ones are defined. Changes within a host were good to 28%, and those over 0.1 eV had the right sign in 96% of pairs. Ten phonon energies were 37% too low, largely as they leave out the ions beyond the cell.", "light": "Missed. All 16 energies were too low, by 0.45 eV on average (17%; DD-r²SCAN's missed by 12% and HISS's by 11%) and by up to 1.3 in ZnO, though changes over 0.2 eV within a host all had the right sign. Ten widths in GaN were within 11% on average, but their order was unreliable.", "cross_sections": "Missed badly. 30 of 44 got a value. The 16 that release under three times their relaxation energy were off by a median factor of 10, and by up to 10⁵. The other 14 were off by a median factor of about 6,000, and by up to 10¹⁰ or more, nearly all too low, as were all 7 at attractive centres.", "barriers": "Missed. The cross-sections' own had a value for only 11, which missed by 0.02 eV on average, or as much as their size. Of the 16 classical barriers on the curves, 8 were under 0.1 eV, and the rest were 0.12 to 2.3 eV. So a high barrier or a small cross-section here doesn't show that the real capture is slow."}, "known_error": "A random sample, of 69 levels of 25 defects, was repeated in HSE06 in a cell about twice as large, at one k-point. In gaps over 2 eV the levels moved by 0.3% of the gap on average, the relaxation energies by 1.5% of their mean and the barriers by 5% of theirs. In narrower gaps those were 1.3%, 7% and 27%, the last mostly in a few cases. Cross-sections typically moved under twofold, but at worst by over 10⁵ (in Ge). By the later, fuller set of those repeats, about one in nine distances between the minima, and one in seven Huang–Rhys factors, moved by 10% or more. Searching 26 crossings in all coordinates changed their barriers by about 20% of their mean, and lowered 5 by over 0.1 eV. In a small cell, VASP's HSE06 repeated 172 sums of the two relaxation energies to 0.3% of their mean in the wider gaps, and to 0.5% in the narrower. In one more it ended in another electronic state, and was 55% higher. A barrier that rests on an extended curve is rough. Searching 61 defects again, with three times the random moves, found a lower state at 7 of their 183 stable charges (4%).", "definitions": "Q is the mass-weighted distance along the straight line from the higher charge's minimum (x = 0) to the lower's (x = 1). A charge's relaxation energy is its energy at the other's structure above its own minimum. Its phonon energy is from the cell's curvature along Q about that minimum, and its Huang–Rhys factor counts the phonons in its relaxation. A barrier on the curves is the least classical energy at which the two states meet, with the carrier at its band's edge. Tunnelling or a crossing off the line can make a real activation energy far lower, and a repulsive centre's field adds to it. Marcus's is (released − λ)²/4λ, for the mean relaxation energy λ, where the two are within twofold. A capture is inverted if it releases more than the final charge's relaxation energy. Light's energies are vertical ones, between the level and that band's edge. They're given where they lie in the gap and both charges keep the carrier on the defect, and don't show that it glows. A width is at half height, for a Gaussian. It takes one vibration along the line for all those in the cell, and so is narrower than they would give wherever soft and stiff ones both take part. A cross-section is for direct capture by many phonons alone, into one final structure, and is the coefficient over √(3kT/m), with the density-of-states mass. It leaves out capture through excited or hydrogen-like states, other vibrations, Auger capture and light, so a real one can be far larger. The carrier is taken to be in its band, though many oxides trap holes by themselves. A host's atom between the sites, with an empty site beside it, has sometimes just swung aside by about 1 Å, with its bonds whole. A small v is a vacancy.", "notes_with_values_in_HSE06_unless_they_name_another_method": ["In this host HSE06 traps a hole with no defect, about 0.35 eV from its band's edge. So a defect binds one only by as much as its level is deeper than that.", "Some of these results are doubtful; see the notes after them."], "band_gap_eV": {"HSE06": 5.62, "DD-r²SCAN": 6.33, "HISS": 6.49, "r²SCAN": 4.47}, "level_above_valence_band_eV": {"HSE06": 1.44, "DD-r²SCAN": 1.62, "HISS": 1.96, "r²SCAN": 0.54}, "distance_between_the_minima_u½Å": {"HSE06": 6.51, "DD-r²SCAN": 6.49, "HISS": 6.43, "r²SCAN": 6.64}, "longest_move_of_an_atom_Å": {"HSE06": 1.07, "DD-r²SCAN": 1.06, "HISS": 1.06, "r²SCAN": 1.08}, "part_of_each_relaxation_energy_from_ions_beyond_the_cell_eV": 0.29, "states": [{"charge": 2, "net_spin_μB": 0, "structure_in_HSE06": "One O lies between the sites, with 2 O at 1.42 to 1.43 Å. A 7-fold site of Zr is empty, 1.03 Å from the O. A 3-fold site of O is empty, 1.76 Å from the O. A 4-fold site of O is empty, 2.83 Å from the O.", "relaxation_energy_eV": {"HSE06": 2.53, "DD-r²SCAN": 2.6, "HISS": 3.2, "r²SCAN": 1.5}, "phonon_energy_meV": {"HSE06": 80, "DD-r²SCAN": 80, "HISS": 89, "r²SCAN": 71}, "Huang_Rhys_factor": {"HSE06": 31.0, "DD-r²SCAN": 32.0, "HISS": 36.0, "r²SCAN": 21.0}}, {"charge": 1, "net_spin_μB": 1, "structure_in_HSE06": "One O lies between the sites, with 1 O at 1.31 Å and 1 Hf at 2.40 Å. A 7-fold site of Zr is empty, 1.60 Å from the O. A 3-fold site of O is empty, 1.06 Å from the O. A 4-fold site of O is empty, 3.49 Å from the O.", "relaxation_is_a_rough_one_from_an_extended_curve_in": "HSE06, HISS and r²SCAN", "relaxation_energy_eV": {"HSE06": 4.44, "DD-r²SCAN": 4.21, "HISS": 5.05, "r²SCAN": 3.91}, "phonon_energy_meV": {"HSE06": 32, "DD-r²SCAN": 31, "HISS": 33, "r²SCAN": 30}, "Huang_Rhys_factor": {"HSE06": 140.0, "DD-r²SCAN": 130.0, "HISS": 150.0, "r²SCAN": 120.0}}], "electron_capture": {"reaction": "v_O–v_Zr(+2) + e⁻ → v_O–v_Zr(+1)", "centre": "attractive", "energy_released_eV": {"HSE06": 4.18, "DD-r²SCAN": 4.71, "HISS": 4.54, "r²SCAN": 3.93}, "barrier_rests_on_an_extended_curve_in": "HSE06, DD-r²SCAN, HISS and r²SCAN", "barrier_on_the_curves_eV": {"HSE06": 0.01, "DD-r²SCAN": 0.0, "HISS": 0.03, "r²SCAN": 0.0}, "Marcus's_barrier_eV": {"HSE06": 0.03, "DD-r²SCAN": 0.12, "HISS": 0.01}, "emitted_light_eV": {"DD-r²SCAN": 0.5}, "no_cross_section": "No usable electron–phonon coupling was obtained."}, "hole_capture": {"reaction": "v_O–v_Zr(+1) + h⁺ → v_O–v_Zr(+2)", "centre": "repulsive", "energy_released_eV": {"HSE06": 1.44, "DD-r²SCAN": 1.62, "HISS": 1.96, "r²SCAN": 0.54}, "Marcus's_barrier_eV": {"HSE06": 0.3, "DD-r²SCAN": 0.24, "HISS": 0.29}, "absorbed_light_that_frees_the_carrier_eV": {"DD-r²SCAN": 5.83}, "no_cross_section": "No usable electron–phonon coupling was obtained."}, "agreement_between_methods": {"the_level_lies": {"in the gap's lower half": "HSE06, DD-r²SCAN, HISS and r²SCAN"}, "the_lower_barrier_on_the_curves_is": {"the electron's": "HSE06, DD-r²SCAN, HISS and r²SCAN"}, "the_electron's_capture_is": {"not inverted": "HSE06 and HISS", "inverted": "DD-r²SCAN and r²SCAN"}, "the_hole's_capture_is": {"not inverted": "HSE06, DD-r²SCAN, HISS and r²SCAN"}, "range_of_λ_among_the_hybrids_as_percent_of_its_mean": 19}, "atoms_in_HSE06": {"orbital_that_takes_the_carrier": "By Löwdin's projections at x = 0.44 and one k-point, which can make like atoms differ, it has 40% on O1 (mostly p), 28% on O2 (mostly p) and 14% on O3 (mostly p), and 2% on the half of the atoms that is furthest from the defect.", "bonds_and_near_distances_that_change_most_Å_from_+2_to_+1": ["O2–O1 1.423 → 2.990", "Hf1–O1 3.513 → 2.402", "O2–O3 2.297 → 3.081", "O8–O2 3.993 → 4.425", "O2–O9 4.306 → 4.695", "Hf5–O2 2.229 → 1.973", "Hf4–O2 2.186 → 1.930", "Zr3–O3 2.133 → 2.263", "O3–O1 1.431 → 1.307"], "columns": "atom | place at x = 0, in Å from the defect's middle | move to x = 1, in Å | moments at x = 0 and 1, in μB | Bader charges likewise", "nearest_atoms": ["O1 | -0.87 -0.51 0.02 | 0.24 -0.51 -0.90 | 0.00 0.58 | -0.07 -0.29", "O2 | -1.08 -0.63 1.43 | 0.04 0.06 0.62 | 0.00 0.00 | -0.72 -1.30", "O3 | -2.17 -0.51 -0.59 | 0.27 -0.15 -0.32 | 0.00 0.32 | -0.72 -0.52", "O4 | 1.12 -3.34 -1.45 | -0.01 -0.02 0.00 | 0.00 0.00 | -1.40 -1.40", "O5 | 1.09 1.44 3.33 | 0.01 -0.01 0.01 | 0.00 0.00 | -1.41 -1.41", "Hf1 | -0.19 -2.37 -2.88 | -0.02 0.05 0.02 | 0.00 0.01 | 2.75 2.76", "Zr1 | 2.23 2.85 -0.24 | 0.01 0.01 -0.01 | 0.00 0.00 | 2.71 2.71", "O6 | 3.28 1.59 1.04 | 0.02 0.02 0.00 | 0.00 0.00 | -1.39 -1.39", "Zr2 | 2.36 -2.32 -0.09 | -0.02 -0.01 0.00 | 0.00 0.00 | 2.72 2.72", "O7 | 1.49 3.64 1.59 | 0.02 -0.01 0.00 | 0.00 0.00 | -1.40 -1.40", "O8 | -1.68 1.95 -1.55 | 0.01 -0.06 -0.01 | 0.00 0.01 | -1.34 -1.34", "Hf2 | 2.56 0.27 2.44 | 0.02 0.02 -0.01 | 0.00 0.00 | 2.77 2.76", "Hf3 | -0.31 2.92 2.48 | 0.01 -0.03 -0.02 | 0.00 0.00 | 2.78 2.78", "O9 | 1.26 1.55 -1.45 | 0.00 0.00 0.00 | 0.00 0.00 | -1.33 -1.33", "Zr3 | -3.13 -2.35 -0.12 | -0.01 -0.02 0.01 | 0.00 0.02 | 2.74 2.73", "Hf4 | -0.08 -2.35 2.35 | -0.04 0.10 0.02 | 0.00 0.00 | 2.79 2.76", "Hf5 | -2.78 0.50 2.31 | 0.09 -0.05 0.04 | 0.00 0.00 | 2.79 2.77"]}, "curves_in_HSE06": {"columns": "x | Q in u½Å | the cell's energy in eV above its own minimum, of v_O–v_Zr(+2) | of v_O–v_Zr(+1). Brackets mark a point that the curve leaves out, as one charge's electrons are changing their state there or before it, and a dash one that wasn't obtained.", "points": ["-0.23 | -1.51 | 2.665 | –", "-0.18 | -1.20 | 1.448 | –", "-0.13 | -0.85 | 0.625 | –", "-0.09 | -0.62 | 0.295 | (4.150)", "0.00 | 0.00 | 0.000 | (3.710)", "0.11 | 0.72 | 0.229 | 2.892", "0.22 | 1.45 | 0.672 | 1.917", "0.33 | 2.17 | 1.120 | 1.310", "0.44 | 2.89 | 1.505 | 0.943", "0.56 | 3.62 | 1.798 | 0.683", "0.67 | 4.34 | 1.971 | 0.442", "0.78 | 5.06 | 2.077 | 0.209", "0.89 | 5.78 | 2.156 | 0.054", "1.00 | 6.51 | 2.240 | 0.000", "1.18 | 7.68 | 2.480 | 0.177", "1.32 | 8.60 | (2.931) | 0.664", "1.44 | 9.38 | – | 1.469", "1.55 | 10.08 | – | 2.675"]}, "host_crystal": {"primitive_cell_Å": ["0.0000 5.0511 0.0000", "-0.0077 0.0000 5.0781", "5.2654 0.0000 -0.0080"], "supercell_matrix": [[-2, 1, -1], [1, -2, -1], [-1, -2, 1]], "nearest_image_Å": 12.5, "means_over_directions_in_r²SCAN": {"optical_permittivity": 4.88, "static_permittivity": 23.6, "mean_longitudinal_optical_phonon_meV": 83}, "masses_of_one_band_and_valley_in_HSE06": {"electron": {"density_of_states": 1.8, "harmonic_mean": 1.8}, "hole": {"density_of_states": 2.5, "harmonic_mean": 1.7}}}, "notes_on_the_results": {"notes_with_values_in_HSE06_unless_they_name_another_method": ["At the other charge's structure v_O–v_Zr(+2) has a lower electronic state than the one whose values are given: by 0.89 eV in HSE06 (net spin 2 μB), 1.08 eV in DD-r²SCAN (net spin 2 μB), 1.31 eV in HISS (net spin 2 μB) and 0.52 eV in r²SCAN (net spin 2 μB).", "This v_O–v_Zr(+1) lies 0.13 eV above the lowest that was found at that charge, which lies on site 2 of O's 4 kinds (2 Hf and 1 Zr at a mean 2.11 Å in the crystal). The level between the two charges' lowest states, which needs a change of site, is at 1.31 eV from the valence band's edge.", "In HSE06, DD-r²SCAN, HISS and r²SCAN an atom moves by over 0.6 Å, so one straight vibration describes the change only roughly.", "In DD-r²SCAN the carrier changes its orbital on the defect between the minima. The curves keep to one orbital, so barriers beyond that change are less sure."]}, "run_times": ["HSE06 relaxation and search for lower electronic states in our DFT code, 4 runs (142 atoms): 31 to 145 s each on one H100.", "HSE06 in our DFT code: both charges' relaxations, the points of both curves, and the searches for lower electronic states (142 atoms): 336 s on one H100.", "HSE06 relaxation of the perfect supercell, and band edges in the primitive cell, in our DFT code (144 atoms): 24 s on one H200.", "HSE06 electron–phonon couplings with the band edges in our DFT code (142 atoms): 62 s on one H100.", "DD-r²SCAN in our DFT code: both charges' relaxations, the points of both curves, and the searches for lower electronic states (142 atoms): 408 s on one H100.", "DD-r²SCAN relaxation of the perfect supercell, and band edges in the primitive cell, in our DFT code (144 atoms): 24 s on one H200.", "HISS in our DFT code: both charges' relaxations, the points of both curves, and the searches for lower electronic states (142 atoms): 444 s on one H100.", "HISS relaxation of the perfect supercell, and band edges in the primitive cell, in our DFT code (144 atoms): 34 s on one H200.", "r²SCAN in our DFT code: both charges' relaxations, the points of both curves, and the searches for lower electronic states (142 atoms): 1,888 s on 32 vCPUs (AMD EPYC 9755).", "r²SCAN relaxation of the perfect supercell, and band edges in the primitive cell, in our DFT code (144 atoms): 17 s on 32 vCPUs (AMD EPYC)."]}